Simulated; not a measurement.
{"formula": "LiPaNSe", "space_group": "R-3m", "property": "relaxed structure and formation energy", "method": {"name": "r²SCAN", "program": "dft", "known_error": "On compounds of Pa to Cm in our tests, with or without rVV10, it missed over 50 measured formation enthalpies by 0.07 to 0.08 eV per atom and 147 volumes by 2.2% on average. Its competing phases and elements may have used any of our builds. Put on one zero, their energies agreed within 0.13 meV per atom in nine of ten, but about one magnetic run in fifty ended in another state."}, "notes": ["A learned potential took the relaxation's first steps, and DFT finished it. No distortion of lower symmetry was looked for, except any that an order of spins or orbitals brings, so the crystal may be unstable against one.", "The values with spin–orbit coupling rest on a further run, with no atom moved and the spins started along c. All the others leave it out. With Pa to Cm we haven't tested the coupling's effect on the formation energy against measurement, and it can differ much between functionals and between programs.", "The hull is built from a list of measured and predicted phases of these elements, in the same method. Most of those were relaxed by a learned potential and then loosely by DFT, which in a few left the potential's cell as it was.", "In our tests the cohesive energies of Th to Cm missed by up to 1 eV per atom.", "Our list of phases has no other structure of this formula, so none was compared.", "Few compounds of Pa have been made, so a missing competing phase is likelier than usual.", "A partly filled 5f shell has several states in r²SCAN, and a calculation can end in one that is up to 0.1 eV per atom above the lowest, with another gap and another ranking of the magnetic orders.", "The moments on protactinium are the spins alone, without the orbital moment, which opposes the spin and is usually as large or larger. The real moments on protactinium, and their order, may be quite different, or they may vanish.", "Protactinium has no stable isotope, so this crystal is radioactive.", "r²SCAN can choose the wrong magnetic order, or give one to a crystal that really has none."], "structure": {"cell": {"a": 3.953, "c": 31.629}, "sites": [["Li", "6c", 0, 0, 0.1941], ["Pa", "6c", 0, 0, 0.3768], ["N", "6c", 0, 0, 0.3063], ["Se", "6c", 0, 0, 0.1106]], "relaxed_in": "r²SCAN", "before_relaxation": {"source": "a calculated one from the Alexandria database", "space_group": "R-3m", "cell": {"a": 3.976, "c": 31.401}, "sites": [["Li", "6c", 0, 0, 0.1945], ["Pa", "6c", 0, 0, 0.3765], ["N", "6c", 0, 0, 0.3067], ["Se", "6c", 0, 0, 0.1098]]}}, "values": {"formation_energy_eV_per_atom": -1.759, "energy_above_hull_meV_per_atom": 36, "cohesive_energy_eV_per_atom": 5.58, "band_gap_eV": 0.55, "gap_is_direct": false, "least_direct_gap_eV": 0.65, "density_g_per_cm3": 7.7, "volume_Å3_per_atom": 17.83, "magnetic_order": "antiferromagnetic", "kind_of_order_is_decided_in_this_method": true, "net_moment_μB_per_formula_unit": 0.0, "formation_energy_with_spin_orbit_eV_per_atom": -1.768, "band_gap_with_spin_orbit_eV": 0.46, "dimensions_of_bonding": 3, "is_polar": false, "nearest_neighbours_Å": {"Pa–N": 2.23, "Li–Se": 2.46}, "neighbours": {"Li": "4 Se (3 at 2.46 and 1 at 2.64 Å) [LiSe₄ tetrahedron]", "Pa": "4 N (1 at 2.23 and 3 at 2.34 Å) and 3 Se at 3.12 Å", "N": "4 Pa (1 at 2.23 and 3 at 2.34 Å)", "Se": "4 Li (3 at 2.46 and 1 at 2.64 Å) and 3 Pa at 3.12 Å"}, "shortest_distances_of_other_pairs_Å": {"Li–Li": 2.87, "Pa–Pa": 3.57, "Li–Pa": 3.79}, "lowest_mixture_of_other_formulas": [{"formula": "Pa2N2Se", "space_group": "P-3m1", "share_of_atoms": 0.625, "formation_energy_eV_per_atom": -2.015, "structure_is_by_analogy": true}, {"formula": "Li2Se", "space_group": "Fm-3m", "share_of_atoms": 0.375, "formation_energy_eV_per_atom": -1.429, "structure_is_from": "the Materials Project"}], "energy_above_that_mixture_meV_per_atom": 36}, "notes_on_the_results": {"notes": ["Through its 4 Se, Li shares edges with 3 Li and 3 Pa, and corners with 6 Li (Li–Se–Li 107°) and 6 Pa. Through its 4 N and 3 Se, Pa shares edges with 3 Li and 9 Pa, and corners with 6 Li.", "The formation energy is relative to bcc Li, tetragonal Pa, N₂ molecules and trigonal Se.", "The band gap is indirect, from a point near k = (0.23, 0.23, 1.5) to the zone-boundary point k = (0.5, 0, 0.5). The least direct gap lies at the zone-boundary point k = (0.5, 0, 0.5). r²SCAN puts the filled 5f levels of protactinium too high and the empty ones too low, so the real gap may be much wider than r²SCAN's. Here k is in the reciprocal axes of the conventional cell.", "Spin–orbit coupling changes the gap by at most a third, and on average narrows the direct gaps by under a third of the least one, so the bands are taken not to be inverted by it."]}, "run_times": {"relaxation_and_ground_state": ["The learned potential PET-MAD, first guess at the structure, which DFT may not use (8 atoms): 15 s on 4 vCPUs (AMD EPYC).", "r²SCAN single point, 17 runs: from 3 s (8 atoms, 100 k-points, light settings) to 1.7 min (16 atoms, 50 k-points, spin-polarised, light settings) on 4 vCPUs (Intel Xeon), summing to 4.9 min.", "r²SCAN single point, 3 runs (spin-polarised): from 4 s (16 atoms, 64 k-points, light settings) to 15 s (8 atoms, 722 k-points) on 16 vCPUs, summing to 27 s.", "r²SCAN relaxation, 2 runs (8 atoms, 169 k-points): 29 s (7 steps) and 30 s (6 steps) on 4 vCPUs (Intel Xeon).", "r²SCAN relaxation, 2 runs (8 atoms, spin-polarised): 8 s (338 k-points, 7 steps) and 16 s (169 k-points, 6 steps) on 16 vCPUs.", "r²SCAN single point with band energies (8 atoms, 338 k-points, bands at 90 k-points, spin-polarised): 24 s on 16 vCPUs (Intel Xeon).", "r²SCAN single point with band energies, 3 runs (8 atoms, spin-polarised): from 20 s (338 k-points, bands at 8 k-points) to 62 s (338 k-points, bands at 13 k-points) on 4 vCPUs (Intel Xeon), summing to 1.9 min.", "r²SCAN+SOC single point with band energies (8 atoms, 100 k-points, bands at 9 k-points): 67 s on 4 vCPUs (Intel Xeon).", "r²SCAN+SOC single point with band energies (8 atoms, 100 k-points, with a search for the band edges over many further k-points): 10 s on 16 vCPUs (AMD EPYC).", "Together these used 59 vCPU-minutes."]}}